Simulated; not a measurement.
{"formula": "Ca3Al3TaSi2O14", "space_group": "P321", "property": "spin–orbit splittings at the band edges", "method": {"name": "r²SCAN with spin–orbit coupling", "program": "dft", "known_error": "In our tests on 11 semiconductors with no atom heavier than tellurium, r²SCAN's split-off energies were typically 5% under the measured ones (in Carrier and Wei, arXiv:cond-mat/0403409), while its gaps are usually too narrow, and its spin splittings have had only one test against measurement (Sakano et al., arXiv:1205.3005)."}, "notes": ["The bands, and so the gap, were made self-consistent with spin–orbit coupling, with no atom moved.", "Coordinates of k are in the reciprocal axes of the conventional cell.", "The remaining notes are on the crystal's structure and ground state.", "In a wide-gap oxide of Ti, V, Nb, Ta, Mo or W, the gap in r²SCAN is typically 0 to 15% below the measured edge of absorption, by our tests."], "values": {"r²SCAN_gap_without_the_coupling_eV": 5.28, "r²SCAN_gap_with_the_coupling_eV": 5.23, "valence_top_at": "near k = (0, 0, 0.34)", "conduction_bottom_at": "near k = (0.03, 0, 0)", "valence_spin_splitting_meV": 11, "conduction_spin_splitting_meV": 1, "conduction_spin_splitting_coefficient_α_eV_Å": "under 0.05"}, "structure": {"cell": {"a": 8.02, "c": 4.909}, "sites": [["Ca", "3e", 0.4231, 0, 0], ["Al", "3f", 0.7428, 0, 0.5], ["Ta", "1a", 0, 0, 0], ["Si", "2d", "1/3", "2/3", 0.456], ["O", "2d", "1/3", "2/3", 0.7816], ["O", "6g", 0.0918, 0.227, 0.7586], ["O", "6g", 0.1551, 0.6833, 0.3199]], "relaxed_in": "r²SCAN", "starting_structure": "a calculated one from the Materials Cloud three-dimensional crystals database, as copied in the data set Massive Atomic Diversity"}, "ground_state": {"method": "r²SCAN", "program": "dft", "energy_above_hull_meV_per_atom": 13, "magnetic_order": "none"}, "notes_on_the_results": {"notes": ["Without the coupling, the conduction edge at Γ has three levels within 356 meV. With it, the second pair of levels there lies 276 meV higher than the first, and the third 595 meV higher. The closest fit to one threefold level has a split-off energy of 382 meV, with the reverse of the coupling's sign in p orbitals. That doesn't count as a value, since levels so far apart may be unrelated, and fit by chance.", "Without the coupling, the valence edge isn't a threefold level that lies clear of the other bands, so it gets no split-off energy.", "Spins at the valence edge: the band's two branches lie 11 meV apart. The edge lies 0.200 Å⁻¹ from A, where time reversal makes them meet, and 67 meV higher than the band there. That is more than the splitting, so the edge has been moved by something else, and no Rashba coefficient describes it.", "Spins at the conduction edge: the band's two branches lie 1.2 meV apart. The edge lies 0.028 Å⁻¹ from Γ, where time reversal makes them meet, and under 1 meV lower than the band there. Near Γ they have no splitting that is linear in k, or one with a coefficient under 0.05 eV Å."]}, "run_times": {"this_property": ["r²SCAN+SOC single point with band energies (23 atoms, 36 k-points, with a search for the band edges): 4.7 min on 16 vCPUs (AMD EPYC)."]}}